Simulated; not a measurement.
{"formula": "Np2AuSb4", "space_group": "P-4m2", "property": "relaxed structure and formation energy", "method": {"name": "r²SCAN+rVV10", "program": "dft", "known_error": "On compounds of Pa to Cm in our tests, with or without rVV10, it missed over 50 measured formation enthalpies by 0.07 to 0.08 eV per atom and 147 volumes by 2.2% on average."}, "notes": ["A learned potential took the relaxation's first steps, and DFT finished it. No distortion of lower symmetry was looked for, except any that an order of spins or orbitals brings, so the crystal may be unstable against one.", "The values with spin–orbit coupling rest on a further run, with no atom moved and the spins started along c. All the others leave it out. With Pa to Cm we haven't tested the coupling's effect on the formation energy against measurement, and it can differ much between functionals and between programs.", "The hull is built from a list of measured and predicted phases of these elements, in the same method. Most of those were relaxed by a learned potential and then loosely by DFT, which in a few left the potential's cell as it was.", "In our tests the cohesive energies of 22 transition metals missed by 0.4 eV per atom on average, and a compound carries its elements' errors in proportion.", "In our tests the cohesive energies of Th to Cm missed by up to 1 eV per atom.", "The states at the Fermi level are averaged over about 0.1 eV.", "A label such as Sb1 counts that element's sites, in the structure's order.", "The formation energy is relative to α-Np, fcc Au and rhombohedral Sb.", "Our list of phases has no other structure of this formula, so none was compared.", "A partly filled 5f shell has several states in r²SCAN, and a calculation can end in one that is up to 0.1 eV per atom above the lowest, with another gap and another ranking of the magnetic orders. In our tests, r²SCAN's volumes for metals with moments on uranium, plutonium or americium ran from 6% too small to 15% too large.", "The moments on neptunium are the spins alone, without the orbital moment, which opposes the spin and is usually as large or larger. The real moments on neptunium, and their order, may be quite different, and in many such metals they vanish.", "Neptunium has no stable isotope, so this crystal is radioactive.", "DFT can miss strong correlation in the 5f bands of neptunium, so the real states at the Fermi level may be quite different.", "r²SCAN+rVV10 can give a metal moments that are too large, or that the real one lacks, and can choose the wrong order."], "caution": "Some of these results are doubtful; see the notes after them.", "structure": {"cell": {"a": 4.393, "c": 9.728}, "sites": [["Np", "2g", 0, 0.5, 0.2438], ["Au", "1a", 0, 0, 0], ["Sb", "1c", 0.5, 0.5, 0.5], ["Sb", "1d", 0, 0, 0.5], ["Sb", "2g", 0, 0.5, 0.8359]], "relaxed_in": "r²SCAN+rVV10", "before_relaxation": {"source": "a calculated one from the Alexandria database", "space_group": "P-4m2", "cell": {"a": 4.382, "c": 9.583}, "sites": [["Np", "2g", 0, 0.5, 0.2451], ["Au", "1a", 0, 0, 0], ["Sb", "1c", 0.5, 0.5, 0.5], ["Sb", "1d", 0, 0, 0.5], ["Sb", "2g", 0, 0.5, 0.8218]]}}, "values": {"formation_energy_eV_per_atom": -0.649, "energy_above_hull_meV_per_atom": 0, "cohesive_energy_eV_per_atom": 4.2, "band_gap_eV": 0.0, "states_at_fermi_level_per_eV_per_atom": 0.59, "unenhanced_sommerfeld_coefficient_mJ_per_K2_per_mol_of_atoms": 1.39, "density_g_per_cm3": 10.25, "volume_Å3_per_atom": 26.82, "magnetic_order": "antiferromagnetic", "kind_of_order_is_decided_in_this_method": false, "net_moment_μB_per_formula_unit": 0.0, "formation_energy_with_spin_orbit_eV_per_atom": -0.62, "band_gap_with_spin_orbit_eV": 0.0, "states_at_fermi_level_with_spin_orbit_per_eV_per_atom": 0.61, "dimensions_of_bonding": 3, "is_polar": false, "nearest_neighbours_Å": {"Au–Sb": 2.72, "Sb–Sb": 3.11, "Np–Sb": 3.2}, "neighbours": {"Np": "8 Sb (4 at 3.20 and 4 at 3.32 Å) and 2 Au at 3.23 Å [1 more Sb at 3.97 Å]", "Au": "4 Sb at 2.72 Å and 4 Np at 3.23 Å", "Sb1": "4 Sb at 3.11 Å and 4 Np at 3.32 Å", "Sb2": "4 Sb at 3.11 Å and 4 Np at 3.32 Å", "Sb3": "2 Au at 2.72 Å (108° apart) and 4 Np at 3.20 Å"}, "lowest_mixture_of_other_formulas": [{"formula": "Np4Au3Sb8", "space_group": "P-4m2", "share_of_atoms": 0.714, "formation_energy_eV_per_atom": -0.626, "structure_is_from": "Alexandria"}, {"formula": "NpSb2", "space_group": "Cmce", "share_of_atoms": 0.286, "formation_energy_eV_per_atom": -0.692, "structure_is_from": "the Materials Project"}], "energy_above_that_mixture_meV_per_atom": -5}, "notes_on_the_results": {"notes": ["The relaxed crystal is itself among the listed phases, one from Alexandria.", "The magnetic order is undecided, since the lowest states are too close to rank with confidence."]}, "run_times": {"relaxation_and_ground_state": ["The learned potential PET-OMat, first guess at the structure, which DFT may not use (7 atoms): 10 s on 4 vCPUs (AMD EPYC).", "r²SCAN+rVV10 single point, 4 runs (7 atoms, spin-polarised): from 90 s (64 k-points) to 1.7 min (196 k-points, light settings) on 4 vCPUs (Intel Xeon), summing to 6.2 min.", "r²SCAN+rVV10 single point, 7 runs (spin-polarised): from 33 s (7 atoms, 486 k-points) to 81 s (28 atoms, 48 k-points, light settings) on 16 vCPUs, summing to 6.7 min.", "r²SCAN+rVV10 relaxation, 3 runs (7 atoms, spin-polarised): from 79 s to 3.0 min (both of those: 486 k-points, 4 steps) on 16 vCPUs, summing to 6.3 min.", "r²SCAN+rVV10 single point with band energies (7 atoms, 486 k-points, bands at 219 k-points, spin-polarised): 3.0 min on 16 vCPUs (Intel Xeon).", "r²SCAN+rVV10 single point with density of states (7 atoms, 147 k-points, 1,176-point k-mesh for the density of states, spin-polarised): 69 s on 16 vCPUs (Intel Xeon).", "r²SCAN+rVV10+SOC single point with density of states (7 atoms, 147 k-points, 1,176-point k-mesh for the density of states): 82 s on 16 vCPUs (AMD EPYC).", "Together these used 5.4 vCPU-hours."]}}